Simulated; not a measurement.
{"formula": "Sr6RhPt", "space_group": "Amm2", "property": "Bader charges", "method": {"name": "r²SCAN+rVV10, with Bader's analysis of the density", "program": "our DFT code", "known_error": "In our tests on over 100 crystals, our DFT code's and VASP's mean charges of an element differed by 0.01 e in the median, and by about 0.3 e at most, in perchlorates, where our DFT code's match a calculation with all the electrons."}, "notes": ["Sites are numbered by element in the order of the structure's list, and are given only where an element's atoms differ by 0.05 e or more.", "A Bader charge is not an oxidation state: in a salt it's usually smaller, and in an alloy it also counts how the atoms share the space.", "Our own script averages the atoms' charges, and gives any maximum of the density on a bond between two like atoms of a non-metal or metalloid to those atoms.", "Electrons between the atoms, as in an electride, count as an atom's unless the density has a maximum there.", "The values leave out spin–orbit coupling."], "caution": "The crystal's structure or ground state is in some doubt; see the notes after the results.", "structure": {"cell": {"a": 10.026, "b": 4.262, "c": 13.859}, "sites": [["Sr", "2a", 0, 0, 0], ["Sr", "2b", 0.5, 0, 0.1748], ["Sr", "4c", 0.1762, 0, 0.7405], ["Sr", "4c", 0.3188, 0, 0.4374], ["Rh", "2a", 0, 0, 0.3478], ["Pt", "2b", 0.5, 0, 0.8309]], "relaxed_in": "r²SCAN+rVV10", "starting_structure": "a calculated one from the Open Quantum Materials Database"}, "values": {"mean_charges_e": {"Sr": 0.86, "Rh": -2.66, "Pt": -2.5}, "charges_of_unlike_sites_e": {"Sr1": 0.87, "Sr2": 0.82, "Sr3": 0.94, "Sr4": 0.79}, "mean_basin_volumes_Å3": {"Sr": 32.1, "Rh": 52.5, "Pt": 50.8}}, "ground_state": {"method": "r²SCAN+rVV10", "program": "our DFT code", "energy_above_hull_meV_per_atom": 18, "magnetic_order": "none"}, "notes_on_the_results": {"notes": ["The remaining notes are on the crystal's structure and ground state.", "Another structure of this formula, one from Alexandria in space group P-31c, lies 6 meV per atom below the crystal."]}, "run_times": {"this_property": ["Our DFT code, r²SCAN+rVV10 single point with Bader charges (8 atoms, 288 k-points): 68 s on 4 vCPUs (AMD EPYC)."]}}